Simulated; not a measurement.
{"formula": "Tb3CuSiSe7", "space_group": "P6_3", "property": "Bader charges", "method": {"name": "r²SCAN, with Bader's analysis of the density", "program": "our DFT code", "known_error": "In our tests on ten compounds of lanthanides with 4f in the core, our DFT code's charge on the lanthanide was 0.03 to 0.08 e higher than VASP's, and no other element's differed by more."}, "notes": ["Sites are numbered by element in the order of the structure's list, and are given only where an element's atoms differ by 0.05 e or more.", "A Bader charge is not an oxidation state: in a salt it's usually smaller, and in an alloy it also counts how the atoms share the space.", "Our own script averages the atoms' charges, and gives any maximum of the density on a bond between two like atoms of a non-metal or metalloid to those atoms.", "The remaining notes are on the crystal's structure and ground state.", "Tb is calculated as trivalent, with its 4f electrons held in the core, so their moment and levels are left out. Its PAW file is pslibrary's, regenerated with an added f projector that was set by agreement with VASP.", "r²SCAN puts Cu's and Ag's filled d levels too high, so such a compound's gap is typically 0.6 to 1.1 eV too narrow, and can close."], "structure": {"cell": {"a": 10.329, "c": 6.017}, "sites": [["Tb", "6c", 0.1328, 0.3562, 0], ["Cu", "2a", 0, 0, 0.452], ["Si", "2b", "1/3", "2/3", 0.5903], ["Se", "2b", "1/3", "2/3", 0.2162], ["Se", "6c", 0.0985, 0.2595, 0.468], ["Se", "6c", 0.1017, 0.5794, 0.7425]], "relaxed_in": "r²SCAN", "starting_structure": "a calculated one from the Materials Project"}, "values": {"mean_charges_e": {"Tb": 1.9, "Cu": 0.27, "Si": 2.24, "Se": -1.17}, "charges_of_unlike_sites_e": {"Se1": -1.24, "Se2": -1.12, "Se3": -1.2}, "mean_basin_volumes_Å3": {"Tb": 17.0, "Cu": 14.1, "Si": 7.8, "Se": 29.3}}, "ground_state": {"method": "r²SCAN", "program": "our DFT code", "energy_above_hull_meV_per_atom": 0, "magnetic_order_without_4f_moments": "none"}, "run_times": {"this_property": ["Our DFT code, r²SCAN single point with Bader charges (24 atoms, 96 k-points): 36 s on 16 vCPUs (AMD EPYC)."]}}